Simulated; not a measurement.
{"formula": "AgBeCl3", "space_group": "P2_1/c", "property": "band gap", "method": {"name": "HSE06, without phonons or spin–orbit coupling, but for the values that name the coupling", "program": "dft"}, "notes": ["Coordinates of k are in the reciprocal axes of the conventional cell."], "values": {"band_gap_eV": 4.72, "gap_type": "indirect, but nearly direct", "valence_top_at": "zone-boundary point k = (0, 0.5, 0)", "conduction_bottom_at": "Γ", "least_direct_gap_eV": 4.75, "least_direct_gap_at": "Γ", "band_gap_with_spin_orbit_eV": 4.68}, "structure": {"cell": {"a": 6.329, "b": 6.771, "c": 11.264, "beta": 113.25}, "sites": [["Ag", "4e", 0.2101, 0.1153, 0.2456], ["Be", "4e", 0.3743, 0.6001, 0.3889], ["Cl", "4e", 0.1533, 0.6877, 0.8834], ["Cl", "4e", 0.2951, 0.1492, 0.9743], ["Cl", "4e", 0.3756, 0.5377, 0.2186]], "relaxed_in": "r²SCAN+rVV10", "starting_structure": "a calculated one from the Alexandria database"}, "ground_state": {"method": "r²SCAN+rVV10", "program": "dft", "energy_above_hull_meV_per_atom": 38, "band_gap_eV": 3.64, "magnetic_order": "none"}, "notes_on_the_results": {"notes": ["The gap with spin–orbit coupling is HSE06's, less the 0.04 eV that the coupling takes from the gap in r²SCAN on this structure."], "on_the_method": {"known_error": "In our tests on ten ionic halides to which it gave 4 to 6 eV, HSE06 was 1.1 to 2.6 eV narrower than the measured band gap."}}, "run_times": {"this_property": ["HSE06 single point with band energies (20 atoms, 12 k-points, bands at 8 k-points): 25 s on 16 vCPUs (Intel Xeon).", "r²SCAN single point (20 atoms, 24 k-points): 16 s on 4 vCPUs (Intel Xeon).", "r²SCAN single point (20 atoms, 90 k-points): 11 s on 16 vCPUs (Intel Xeon).", "r²SCAN single point with band energies (20 atoms, 24 k-points, bands at 74 k-points): 22 s on 16 vCPUs (Intel Xeon).", "r²SCAN single point with band energies (20 atoms, 24 k-points, bands at 10 k-points): 46 s on 4 vCPUs (Intel Xeon).", "r²SCAN+SOC single point with band energies (20 atoms, 24 k-points, with a search for the band edges over many further k-points): 21 s on 16 vCPUs (Intel Xeon).", "Together these used 25 vCPU-minutes.", "Of these, the runs added for a study of the band edges with spin–orbit coupling (methods run: r²SCAN, r²SCAN+SOC) used 19 vCPU-minutes.", "A calculation may also rest on runs that weren't added for it."]}}